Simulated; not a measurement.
{"formula": "Ba6Pd2Ag", "space_group": "P-31m", "property": "orbital make-up of the electronic states", "method": {"name": "r²SCAN, with Löwdin's projections of the states", "program": "our DFT code", "known_error": "In our tests on 61 crystals, our DFT code and VASP agreed within 0.05 eV on a centre and 1 point on a share nine times in ten, but another choice of orbitals often changes a share by 10 to 60% of itself, and typically moves a centre by 0.1 eV, or by 0.3 for an early metal's d and 0.7 for a metal's p."}, "notes": ["Our DFT code projects the states on free atoms' orbitals, made orthogonal by Löwdin's method, and our own script averages over energy, so counts and shares are approximate.", "A shell's centre is the mean energy of the middle 80% of its filled states, over all its element's atoms, and its marks are the means around their 10% and 90% points. Its count includes its share of the bonds, so a formally empty shell has one too.", "Energies are from the Fermi level, and states are counted down to −12 eV, or −17 for Ba 5p. A shell may have gaps between its marks, so its centre is a mean and needn't be a level. Weight in a distant band can pull a mark far out, and the centre too.", "Densities of states are of both spins, and are converged to about 5%, except beside narrow peaks and in dips. Those at the Fermi level are averaged over about 0.1 eV, so beside a steep edge they take in its tail.", "The rest of the states lies in shells that aren't named, such as most elements' outer s, or in no orbital, as between the atoms. Most metals' empty p shells aren't projected on, so their neighbours' counts and shares take in part of that weight.", "The empty d shell of Ba is projected on for the shares, and not for the counts.", "The d shell of Ba is wide enough to take in part of the neighbours' states, so its weight at the Fermi level can be too high.", "These states are calculated without spin–orbit coupling, which would split Ba 5p."], "values": {"filled_shells": {"Ba 5p": {"electrons_per_atom": 6.0, "centre_eV": -14.43, "lower_mark_eV": -14.6, "upper_mark_eV": -14.3}, "Pd 4d": {"electrons_per_atom": 9.7, "centre_eV": -2.94, "lower_mark_eV": -3.1, "upper_mark_eV": -2.8}, "Ag 4d": {"electrons_per_atom": 9.9, "centre_eV": -5.0, "lower_mark_eV": -5.0, "upper_mark_eV": -5.0}}, "states_at_the_fermi_level_per_eV_per_atom": 0.58, "mean_states_per_eV_per_atom_in_ranges_from_the_fermi_level": {"−1.5 to 0 eV": 0.52, "−0.3 to 0 eV": 0.57, "0 to 0.3 eV": 0.52, "0 to 1.5 eV": 1.37}, "shares_at_the_fermi_level_percent": {"Ba 5d": 68, "Pd 4d": 1, "the rest": 30}, "states_at_the_fermi_level_per_eV_per_atom_of_its_element": {"Ba 5d": 0.59, "Pd 4d": 0.039, "Ag 4d": 0.011}}, "structure": {"cell": {"a": 7.994, "c": 7.666}, "sites": [["Ba", "6k", 0.3435, 0, 0.2341], ["Pd", "2c", "1/3", "2/3", 0], ["Ag", "1b", 0, 0, 0.5]], "relaxed_in": "r²SCAN", "starting_structure": "a calculated one from the Alexandria database"}, "ground_state": {"method": "r²SCAN", "program": "our DFT code", "energy_above_hull_meV_per_atom": 17, "magnetic_order": "none"}, "notes_on_the_results": {"notes": ["Within 1.5 eV of the Fermi level the density of states, per eV and atom and averaged over about 0.1 eV, is highest (2.38) at +0.90 eV. Unaveraged, it is under 0.002, as in a gap or a very light band, from about −1.52 to −1.12 eV."]}, "run_times": {"this_property": ["Our DFT code, r²SCAN single point with density of states, 2 runs (9 atoms, 5×5×5 k-mesh, 900-point k-mesh for the density of states): 20 to 28 s each on 16 vCPUs (AMD EPYC).", "Of these, the runs added for the analysis of the shells (methods run: r²SCAN) used 5.3 vCPU-minutes.", "Of these, the runs added for the analysis of the Fermi level (methods run: r²SCAN) used 7.5 vCPU-minutes.", "A calculation may also rest on runs that weren't added for it."]}}